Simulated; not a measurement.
{"material": "amorphous B₄₉H₃₀N₂₁ at 2.272 g/cm³", "nominal_atomic_percent": {"B": 49.0, "H": 30.0, "N": 21.0}, "how_its_cells_were_made": "Learned potentials (NEPs) cooled 6 melts of about 127 atoms (starting temperature 3300 to 4000 K) at 7.1 to 35 K/ps, at the stated density. Of several coolings of each, the amorphous one of lowest energy was annealed by the learned potential PET-MAD. The amorphous ones were 5 from NEP89. VASP, in r²SCAN+rVV10 without spin, then relaxed each glass's atoms at 0 K. Springs hindered gas molecules from forming while it was hot. The density is an input. So fast a quench leaves far more dangling bonds than a real film has, and the composition may really crystallise or unmix.", "remarks": ["Some of these results are doubtful; see the notes after them."], "cell": "Number 3 of 5. One cell's values scatter about the glass's.", "atoms_in_the_cell": {"B": 61, "H": 38, "N": 27}, "structure": {"method": "A learned potential's quench, last relaxed in r²SCAN+rVV10 by our DFT code.", "cubic_cell_side_angstrom": 9.23, "positions_angstrom": {"B": [[8.54, 9.21, 6.33], [2.76, 7.44, 4.63], [4.56, 5.67, 4.59], [4.33, 7.95, 2.63], [2.54, 6.41, 8.13], [8.93, 6.08, 0.84], [8.58, 8.75, 2.1], [5.32, 8.72, 1.39], [6.09, 7.42, 0.46], [1.33, 1.23, 1.77], [7.2, 2.08, 2.94], [6.65, 6.8, 5.64], [4.97, 8.59, 9.04], [0.18, 2.88, 6.99], [2.51, 8.22, 7.34], [2.09, 1.4, 8.13], [7.67, 3.51, 2.24], [0.88, 4.95, 0.6], [1.55, 3.76, 8.78], [7.62, 8.73, 4.33], [3.35, 0.71, 4.08], [0.43, 7.82, 0.81], [4.04, 3.16, 4.38], [2.21, 4.97, 4.5], [7.57, 7.6, 3.05], [5.94, 0.72, 0.16], [0.1, 8.69, 8.48], [1.82, 3.73, 1.26], [6.16, 9.06, 6.44], [3.07, 3.26, 0.14], [5.78, 1.34, 4.43], [7.56, 4.42, 6.02], [3.55, 4.13, 1.5], [0.9, 6.46, 3.22], [6.65, 3.8, 4.62], [1.67, 2.58, 4.25], [4.12, 8.43, 7.52], [0.63, 0.51, 4.02], [5.22, 7.22, 7.92], [5.37, 3.95, 6.27], [8.99, 4.39, 4.19], [3.07, 6.92, 0.42], [5.23, 8.05, 4.31], [3.62, 8.46, 0.96], [6.0, 7.52, 2.45], [1.9, 8.7, 0.58], [5.93, 6.07, 1.39], [4.18, 6.0, 8.52], [4.37, 4.38, 9.17], [1.42, 6.44, 0.2], [9.1, 2.36, 2.7], [3.01, 4.63, 7.92], [2.35, 5.55, 1.48], [8.97, 7.03, 2.23], [1.31, 5.28, 8.13], [4.76, 6.34, 2.49], [7.53, 0.8, 8.62], [2.84, 0.81, 1.17], [4.11, 5.69, 1.05], [4.33, 1.53, 6.67], [8.11, 8.8, 0.48]], "H": [[7.89, 1.91, 8.88], [0.11, 7.26, 6.91], [2.32, 1.49, 5.99], [7.06, 1.01, 2.5], [6.54, 5.07, 1.38], [4.18, 3.6, 2.36], [7.22, 1.59, 6.59], [7.4, 5.42, 3.18], [8.01, 3.83, 1.16], [0.51, 5.45, 7.27], [8.69, 6.96, 4.86], [5.59, 4.88, 6.95], [7.3, 7.59, 7.45], [2.15, 6.16, 2.52], [7.4, 3.15, 7.77], [2.74, 2.82, 6.77], [5.51, 1.85, 0.25], [8.88, 2.39, 4.8], [6.55, 2.91, 2.06], [5.91, 0.63, 1.52], [3.23, 4.31, 6.8], [4.74, 5.41, 3.24], [0.91, 3.56, 6.33], [5.46, 3.92, 9.02], [3.36, 1.16, 2.2], [4.08, 1.46, 8.93], [5.53, 2.64, 7.8], [7.31, 5.64, 6.22], [1.72, 7.47, 3.73], [8.32, 4.45, 8.01], [7.34, 7.75, 0.18], [8.12, 6.04, 9.18], [1.99, 9.13, 5.53], [9.13, 1.91, 6.37], [2.03, 7.01, 7.23], [0.25, 2.13, 8.93], [8.69, 4.67, 5.5], [1.1, 7.88, 5.77]], "N": [[1.08, 2.6, 1.87], [3.75, 8.48, 4.01], [5.23, 2.67, 6.83], [7.74, 7.23, 4.65], [0.23, 0.68, 2.63], [7.37, 0.66, 6.98], [8.84, 0.18, 4.92], [8.09, 3.74, 7.3], [2.07, 8.17, 5.82], [2.66, 3.57, 4.41], [1.96, 1.15, 4.3], [0.93, 2.48, 8.25], [0.22, 2.93, 4.13], [4.38, 1.73, 4.27], [5.4, 6.75, 4.98], [6.78, 2.34, 4.31], [3.13, 1.75, 9.2], [2.83, 1.8, 6.82], [8.94, 8.15, 7.16], [6.43, 7.56, 6.93], [3.13, 6.0, 4.77], [4.79, 0.25, 6.72], [1.62, 9.16, 8.31], [7.62, 4.47, 3.47], [6.2, 9.17, 4.76], [5.04, 4.18, 4.8], [0.86, 5.34, 4.12]]}}, "density": {"method": "It's an input.", "g_per_cm3": 2.27}, "pressure": {"method": "The static pressure at that density, in r²SCAN+rVV10 by our DFT code.", "known_error": "It was within 1.5 GPa of VASP's in 19 films. It depends on the quench, and isn't a prediction of a deposited film's stress.", "caution": "Some of these results are doubtful; see the notes after them.", "gpa": 10.8, "notes_on_the_results": {"caution": ["At this density the quenched network is strongly compressed, so the values below aren't those of a film that is free of stress."]}}, "thermal_conductivity": {"method": "Calculated by the harmonic theory of Allen and Feldman, in r²SCAN+rVV10 without spin, by our plane-wave PAW DFT code. That relaxed the cell's atoms again at its volume, to 0.003 eV/Å, and found its force constants by perturbation theory, at 500 eV and the k-point (¼, ¼, ¼). They were interpolated to 4×4×4 wavevectors, with the long-ranged forces of the Born charges. A mode's diffusivity sums its couplings to the others by the heat flux, and we gave that sum's delta function a Gaussian's standard deviation of 2.2 meV, which is four spacings of the lower half of the modes. The modes have Bose–Einstein statistics, and the structure is frozen at every temperature. Anharmonicity, the long free paths of sound waves, any electrons' heat and a film's interfaces are left out.", "known_error": "It failed its check, and can read far too low. For 17 films of silicon nitride, silicon and carbon at room temperature, it gave a median 0.7 of the measured value, and 0.4 to 1.0 for eight in ten. It told them apart no better than one constant does. Hydrogenated silicon came out at a third of the measured value, and a bulk diamond-like carbon at under a tenth. Three carbon films read 0.8 to 1.5 at room temperature, and 0.4 to 0.9 at 100 K.", "cautions": ["Some of these results are doubtful; see the notes after them."], "at_300_k_w_per_m_k": 1.37, "along_x_y_and_z_at_300_k_w_per_m_k": [1.46, 1.52, 1.14], "by_temperature_w_per_m_k": {"100 K": 0.419, "150 K": 0.708, "200 K": 0.968, "250 K": 1.19, "300 K": 1.37, "400 K": 1.64, "500 K": 1.81, "600 K": 1.93}, "notes_on_the_results": {"cautions": ["In this cell, halving or doubling the Gaussian changes the value at 300 K by 10%.", "In this cell, halving or doubling the Gaussian changes the value at 100 K by 29%."]}}, "dielectric_response": {"method": "Perturbation theory in r²SCAN+rVV10 by our DFT code, on a shifted 2×2×2 mesh, with the ions' part from the harmonic modes at Γ. One soft mode can dominate that part in a cell.", "known_error": "These weren't checked against measurements, and defect levels in a quenched cell's gap can inflate them. In 16 cells the electronic constant was a median 7% above that of a method in VASP, and the static one 11%.", "electronic_dielectric_constant": 5.96, "static_dielectric_constant": 10.3, "mean_born_charges_e": {"B": 0.92, "H": -0.05, "N": -2.02}}, "notes_on_the_results": {"remarks": ["1 of the 6 melts ended with crystallites or stacked layers, and is left out."]}, "run_times": ["r²SCAN+rVV10 relaxation, perturbation theory with a field and Allen–Feldman sums in our DFT code (126 atoms): 476 s on 16 vCPUs (AMD EPYC)."]}